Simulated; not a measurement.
{"formula": "LaCu6In6", "space_group": "Immm", "property": "Bader charges", "method": {"name": "r²SCAN, with Bader's analysis of the density", "program": "our DFT code", "known_error": "In our tests on over 100 crystals, our DFT code's and VASP's mean charges of an element differed by 0.01 e in the median, and by about 0.3 e at most, in perchlorates, where our DFT code's match a calculation with all the electrons."}, "notes": ["Sites are numbered by element in the order of the structure's list, and are given only where an element's atoms differ by 0.05 e or more.", "A Bader charge is not an oxidation state: in a salt it's usually smaller, and in an alloy it also counts how the atoms share the space.", "Our own script averages the atoms' charges, and gives any maximum of the density on a bond between two like atoms of a non-metal or metalloid to those atoms.", "Electrons between the atoms, as in an electride, count as an atom's unless the density has a maximum there."], "structure": {"cell": {"a": 5.442, "b": 9.217, "c": 9.327}, "sites": [["La", "2a", 0, 0, 0], ["Cu", "4h", 0, 0.2646, 0.5], ["Cu", "8k", 0.25, 0.25, 0.25], ["In", "4g", 0, 0.3402, 0], ["In", "4i", 0, 0, 0.3456], ["In", "4j", 0.5, 0, 0.1906]], "relaxed_in": "r²SCAN", "starting_structure": "a calculated one from the Alexandria database"}, "values": {"mean_charges_e": {"La": 1.32, "Cu": -0.25, "In": 0.03}, "charges_of_unlike_sites_e": {"In1": 0.0, "In2": 0.1, "In3": 0.0}, "mean_basin_volumes_Å3": {"La": 21.9, "Cu": 14.9, "In": 20.4}}, "ground_state": {"method": "r²SCAN", "program": "our DFT code", "energy_above_hull_meV_per_atom": 20, "magnetic_order": "none"}, "run_times": {"this_property": ["Our DFT code, r²SCAN single point with Bader charges (13 atoms, 384 k-points): 16 s on 16 vCPUs (AMD EPYC)."]}}